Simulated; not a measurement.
{"formula": "La5Ti5O17", "space_group": "Pnnm", "property": "magnetic ground state among collinear orders", "method": {"name": "r²SCAN+U (U = 1.4 eV on Ti)", "program": "dft", "known_error": "On oxides and halides with a U in our tests, it told rightly whether a magnet has a net moment or is an antiferromagnet in 158 of 184, missed measured ordered moments by 0.3 μB on average, and gave an order to 10 of 11 that really have none. Its competing phases and elements may have used any of our builds. Put on one zero, their energies agreed within 0.13 meV per atom in nine of ten, but about one magnetic run in fifty ended in another state."}, "notes": ["The moments are spins alone, and a site's is that within a sphere whose radius is about 0.4 of its atom's shortest bond.", "A label such as Ti2 counts that element's sites, in the structure's order.", "The polarisation is averaged over about 0.1 eV.", "The crystal's relaxation began in space group Pmn2_1 with 54 atoms in the primitive cell, and ended within 0.03 Å of the higher symmetry of space group Pnnm.", "Another structure of this formula, in space group P2_1/c, lies 7 meV per atom below the crystal."], "caution": "Some of these results are doubtful; see the notes after them.", "structure": {"cell": {"a": 5.519, "b": 31.308, "c": 3.958}, "sites": [["La", "2a", 0, 0, 0], ["La", "4g", 0.077, 0.2127, 0], ["La", "4g", 0.4844, 0.0926, 0], ["Ti", "2c", 0, 0.5, 0], ["Ti", "4g", 0.0393, 0.3222, 0], ["Ti", "4g", 0.4967, 0.5918, 0], ["O", "2d", 0, 0.5, 0.5], ["O", "4g", 0.0069, 0.9168, 0], ["O", "4g", 0.1802, 0.7242, 0], ["O", "4g", 0.1926, 0.3792, 0], ["O", "4g", 0.2068, 0.5511, 0], ["O", "4g", 0.2846, 0.6371, 0], ["O", "4g", 0.2943, 0.4656, 0], ["O", "4g", 0.3052, 0.2883, 0], ["O", "4g", 0.4953, 0.8282, 0]], "relaxed_in": "r²SCAN+U (U = 1.4 eV on Ti)", "starting_structure": "a calculated one from the Materials Project"}, "values": {"magnetic_order": "ferromagnetic", "kind_of_order_is_decided_in_this_method": false, "net_moment_μB_per_formula_unit": 1.0, "magnetisation_T": 0.034, "site_moments_μB": {"Ti2": 0.04, "Ti1": 0.17, "Ti3": 0.22}, "spin_polarisation_at_fermi_level_percent": 91, "whole_band_gap_of_the_insulating_spin_eV": 3.51, "list_of_orders": [{"order": "parallel spins", "energy_meV_per_magnetic_atom": 0}, {"order": "spins opposed in none of the Ti1–Ti3 pairs at 3.97 Å, none at 4.00 Å and all of the Ti3–Ti3 pairs at 10.47 Å", "energy_meV_per_magnetic_atom": 0.0}, {"order": "parallel spins (0.2 μB on only 2/3 of the Ti)", "energy_meV_per_magnetic_atom": 2.7}]}, "ground_state": {"method": "r²SCAN+U", "program": "dft", "energy_above_hull_meV_per_atom": 9}, "notes_on_the_results": {"notes": ["By their coarse meshes of k-points, the list's energies can be several meV off.", "The magnetic order is undecided, since the lowest states are too close to rank with confidence. One of them has opposed spins and no net moment, and the values are for another. The pairs that O bridges at over 140° are Ti–O–Ti at 3.96 Å (164 to 180°) and 4.00 Å (156°).", "This is the lowest state found from 12 collinear starts. The list's distances and energies, per magnetic atom, are from rougher runs with fewer k-points, on the structure relaxed from parallel spins. With the two compared states relaxed and with the full k-points, the best other state lies within 0.1 meV per magnetic atom of it. The list leaves out further states, from +2.7 up. The atoms that count as magnetic here are 3/5 of the Ti.", "The electrons with a U may settle in several states, and this is the lowest that a search found in this cell.", "The ground state's Fermi level lies about 0.9 eV above a gap of about 2.6 eV, with 2 electrons between them for every 54 atoms. It is a half-metal, with its gap in the minority spin. The polarisation's average reaches an edge of that gap, so the polarisation isn't a half-metal's 100% in the other spin, and the crystal may only be near one.", "The crystal comes out as a metal with its U, which suits insulators: a U favours moments, and an order of charges or orbitals that would open a gap can be missed."]}}